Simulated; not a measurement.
{"formula": "TaPdPt3", "space_group": "C2/c", "property": "orbital make-up of the electronic states", "method": {"name": "r²SCAN, with Löwdin's projections of the states", "program": "our DFT code", "known_error": "In our tests on 61 crystals, our DFT code and VASP agreed within 0.05 eV on a centre and 1 point on a share nine times in ten, but another choice of orbitals often changes a share by 10 to 60% of itself, and typically moves a centre by 0.1 eV, or by 0.3 for an early metal's d and 0.7 for a metal's p."}, "notes": ["Our DFT code projects the states on free atoms' orbitals, made orthogonal by Löwdin's method, and our own script averages over energy, so counts and shares are approximate.", "A shell's centre is the mean energy of the middle 80% of its filled states, over all its element's atoms, and its marks are the means around their 10% and 90% points. Its count includes its share of the bonds, so a formally empty shell has one too.", "Energies are from the Fermi level, and states are counted down to −12 eV, or −17 for Ta 5d. A shell may have gaps between its marks, so its centre is a mean and needn't be a level. Weight in a distant band can pull a mark far out, and the centre too.", "Densities of states are of both spins, and are converged to about 5%, except beside narrow peaks and in dips. Those at the Fermi level are averaged over about 0.1 eV, so beside a steep edge they take in its tail.", "The rest of the states lies in shells that aren't named, such as most elements' outer s, or in no orbital, as between the atoms. Most metals' empty p shells aren't projected on, so their neighbours' counts and shares take in part of that weight.", "These states are calculated without spin–orbit coupling, which would split Pt 5d and Ta 5d."], "values": {"filled_shells": {"Ta 5d": {"electrons_per_atom": 3.7, "centre_eV": -3.46, "lower_mark_eV": -6.3, "upper_mark_eV": -0.6}, "Pd 4d": {"electrons_per_atom": 9.2, "centre_eV": -3.32, "lower_mark_eV": -5.8, "upper_mark_eV": -1.0}, "Pt 5d": {"electrons_per_atom": 8.9, "centre_eV": -3.6, "lower_mark_eV": -6.0, "upper_mark_eV": -1.0}}, "states_at_the_fermi_level_per_eV_per_atom": 0.69, "mean_states_per_eV_per_atom_in_ranges_from_the_fermi_level": {"−1.5 to 0 eV": 0.93, "−0.3 to 0 eV": 0.84, "0 to 0.3 eV": 0.56, "0 to 1.5 eV": 0.42}, "shares_at_the_fermi_level_percent": {"Pt 5d": 47, "Ta 5d": 21, "Pd 4d": 14, "the rest": 18}, "states_at_the_fermi_level_per_eV_per_atom_of_its_element": {"Ta 5d": 0.73, "Pd 4d": 0.48, "Pt 5d": 0.54}}, "structure": {"cell": {"a": 4.845, "b": 14.056, "c": 4.815, "beta": 109.53}, "sites": [["Ta", "4e", 0, 0.1478, 0.25], ["Pd", "4e", 0, 0.3479, 0.25], ["Pt", "4e", 0, 0.5531, 0.25], ["Pt", "4e", 0, 0.7486, 0.25], ["Pt", "4e", 0, 0.9478, 0.25]], "relaxed_in": "r²SCAN", "starting_structure": "a calculated one from the Alexandria database"}, "ground_state": {"method": "r²SCAN", "program": "our DFT code", "energy_above_hull_meV_per_atom": 51, "magnetic_order": "none"}, "notes_on_the_results": {"notes": ["Within 1.5 eV of the Fermi level the density of states, per eV and atom and averaged over about 0.1 eV, is highest (1.07) at −0.70 eV. Within 1.5 eV of the Fermi level it is lowest (0.29) at +1.00 eV."]}, "run_times": {"this_property": ["Our DFT code, r²SCAN single point with density of states (10 atoms, 8×8×8 k-mesh, 15×15×15 k-mesh for the density of states): 1.8 min on 16 vCPUs (Intel Xeon)."]}}